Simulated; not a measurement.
{"formula": "Sr2SiS4", "space_group": "P2_1/m", "property": "point defect", "of": {"defect": "S vacancy", "site": ["S", "4f", 0.0101, 0.5016, 0.737]}, "method": {"name": "DD-RSH-CAM supercell at one k-point, with the atoms held where r²SCAN left them after a search in PBEsol, and corrected for its size", "program": "VASP 6.6.1, with our DFT code for the band gap and the permittivities, and pydefect 0.10.1 for the correction", "known_error": "Seven anion vacancies' levels were 0.2 eV from measured ones on average."}, "notes": ["Only the nearest neighbours are listed, so longer bonds may be left out.", "The remaining notes are on the crystal's structure and ground state.", "The gap in r²SCAN is typically 20 to 30% too narrow, by our tests."], "caution": "Some of these results are doubtful; see the notes after them.", "structure": {"cell": {"a": 6.602, "b": 6.659, "c": 8.261, "beta": 108.25}, "sites": [["Sr", "2e", 0.216, 0.25, 0.0482], ["Sr", "2e", 0.2751, 0.25, 0.5707], ["Si", "2e", 0.7788, 0.25, 0.2033], ["S", "2e", 0.5827, 0.25, 0.3644], ["S", "2e", 0.6134, 0.25, 0.9382], ["S", "4f", 0.0101, 0.5016, 0.737]], "relaxed_in": "r²SCAN", "starting_structure": "a calculated one from the Materials Project"}, "values": {"host_band_gap_eV": 4.79, "stable_charges": [2, 0], "further_charges_may_be_stable": true, "transition_levels": [{"charges": "+2/0", "above_valence_band_eV": 2.42, "below_conduction_band_eV": 2.37}]}, "ground_state": {"method": "r²SCAN", "program": "our DFT code", "energy_above_hull_meV_per_atom": 0, "magnetic_order": "none"}, "notes_on_the_results": {"notes": ["By its imaginary polar vibration the perfect crystal would distort at 0 K, and these numbers are for the undistorted form.", "Charges from +2 to 0 were calculated, in a supercell of 56 atoms whose images lie 11.0 Å apart. There, at one mean-value k-point, away from Γ, VASP relaxed eight defect structures with PBEsol, and then, with r²SCAN, the best at each charge that the defect held. A relaxation stops, often at its first step in the second functional, once it is predicted to gain under 4 meV more in the first or 8 meV in the second, and that gain is counted. One that runs out of steps may have up to 50 meV left. The size correction (after Kumagai and Oba) uses a static permittivity taken as 9 to 127 by axis. In our DFT code's perturbation theory with r²SCAN a polar vibration is imaginary, at 31i cm⁻¹, so the crystal has no static permittivity of its own, and that vibration is taken as real and very soft. Of three sites it is on the one that is lowest at a charge of +2, by 0.54 and 0.91 eV in PBEsol. Its other charges were started only there, and on another site its levels may differ.", "VASP then ran DD-RSH-CAM on three of the defect's structures and on the perfect cell, with the atoms held. Those are the states that were stable in r²SCAN or might become so, and the hybrid hasn't tested any other charge. The valence-band top is the perfect cell's highest level, moved by r²SCAN's step from its k-point to the true top, and the gap of 4.8 eV is DD-RSH-CAM's by our DFT code. DD-RSH-CAM's share of exact exchange falls from 100% at short range to 23% at long range, which is the inverse of the crystal's electronic permittivity, and is half way between at 0.4 Å.", "As the Fermi level rises through the gap, the defect's charge goes from +2 to 0. (+2/0) lies 2.42 eV above the valence-band top and 2.37 eV below the conduction-band bottom. It takes more than one electron at once (negative U), and there the charge +1 lies 0.28 eV higher. No negative state was found to be stable in the gap.", "Counting from the valence-band top, the study from r²SCAN's energies, in HSE06's gap of 4.0 eV, has (+2/0) at 1.81 eV. That puts (+2/0) 2.16 eV below HSE06's conduction-band bottom.", "At a charge of +2, one Si atom nearby moves 1.0 Å away from the site, and then has 4 S at 2.07 to 2.34 Å. At a charge of 0, its nearest Si (at first 2.12 Å away) moves about 0.4 Å inwards.", "No run was made at a negative charge, since the search stops where PBEsol shows no level of the defect's own for more electrons, so such a state isn't ruled out.", "The remaining notes are on the crystal's structure and ground state.", "Learned potentials relaxed some other structures of this formula and put them higher, and DFT didn't calculate them, so one may still be lower."]}, "run_times": {"this_property": ["Our DFT code, r²SCAN DFPT permittivity and Born charges with their ground state (14 atoms, 24 k-points, further k-points of its own for the field's response): 25 s on 16 vCPUs (AMD EPYC).", "Our DFT code, RPA@r²SCAN dielectric matrix at one q-point with its ground state (14 atoms, 2 k-points, 1,439 empty bands, 150 eV screening cutoff): 41 s on 16 vCPUs (AMD EPYC).", "Our DFT code, DD-RSH-CAM single point (14 atoms, 3×3×3 k-mesh): 64 s on 16 vCPUs (AMD EPYC).", "Our DFT code, DD-RSH-CAM's screened stand-in single point with band energies (14 atoms, 3×3×3 k-mesh, bands at 2 k-points): 78 s on 16 vCPUs (AMD EPYC).", "Our DFT code, r²SCAN single point (14 atoms, 24 k-points): 12 s on 4 vCPUs (AMD EPYC).", "Our DFT code, HSE06 single point with band energies (14 atoms, 3×3×3 k-mesh, bands at 2 k-points): 55 s on 16 vCPUs (AMD EPYC).", "Our DFT code, r²SCAN single point with band energies (14 atoms, 60 k-points, bands at 4 k-points): 15 s on 4 vCPUs (AMD EPYC).", "Our DFT code, r²SCAN DFPT Γ-point phonons, permittivity and Born charges with their ground state (14 atoms, 24 k-points, further k-points of its own for the field's response): 31 s on 16 vCPUs (AMD EPYC).", "Our DFT code, r²SCAN DFPT Γ-point phonons with their ground state (14 atoms, 96 k-points): 46 s on 16 vCPUs (AMD EPYC).", "pydefect, finite-size charge corrections, 10 runs: 2 to 4 s each on 4 vCPUs, summing to 32 s.", "Its runs, timed or not, include those on the perfect crystal, and the semilocal search for the defect's structures."]}}